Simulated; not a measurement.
{"formula": "MgNi4O5(O2)2", "space_group": "P2/c", "property": "relaxed structure and formation energy", "method": {"name": "r²SCAN+U (U = 2.4 eV on Ni)", "program": "dft", "known_error": "On oxides and halides with a U in our tests, it missed measured formation enthalpies by 0.03 eV per atom and volumes by 1% on average. Its competing phases and elements may have used any of our builds. Put on one zero, their energies agreed within 0.13 meV per atom in nine of ten, but about one magnetic run in fifty ended in another state."}, "notes": ["A learned potential took the relaxation's first steps, and DFT finished it. No distortion of lower symmetry was looked for, except any that an order of spins or orbitals brings, so the crystal may be unstable against one.", "The hull is built from a list of measured and predicted phases of these elements, in the same method. Most of those were relaxed by a learned potential and then loosely by DFT, which in a few left the potential's cell as it was.", "The energies of the metals with a U, and of O₂, F₂ and Cl₂, each have a shift that is fitted to measured formation enthalpies.", "A label such as Ni1 counts that element's sites, in the structure's order.", "The formation energy is relative to hcp Mg, Ni's fitted energy and O₂'s fitted energy.", "Our list of phases has no other structure of this formula, so none was compared.", "In our tests on oxides, the gap in r²SCAN with a U missed measured ones by 0.5 eV on average, and was about as often too wide as too narrow.", "r²SCAN+U can choose the wrong magnetic order, or give one to a crystal that really has none."], "caution": "Some of these results are doubtful; see the notes after them.", "structure": {"cell": {"a": 7.898, "b": 5.373, "c": 11.303, "beta": 132.33}, "sites": [["Mg", "2e", 0, 0.2253, 0.25], ["Ni", "4g", 0.2081, 0.4841, 0.0436], ["Ni", "4g", 0.359, 0.3994, 0.8445], ["O", "2f", 0.5, 0.5448, 0.25], ["O", "4g", 0.0912, 0.4302, 0.1424], ["O", "4g", 0.1883, 0.1373, 0.967], ["O", "4g", 0.222, 0.115, 0.8675], ["O", "4g", 0.3117, 0.3754, 0.4544]], "relaxed_in": "r²SCAN+U (U = 2.4 eV on Ni)", "before_relaxation": {"source": "a calculated one from the Alexandria database", "space_group": "P2/c", "cell": {"a": 8.145, "b": 5.444, "c": 11.428, "beta": 133.7}, "sites": [["Mg", "2e", 0, 0.2153, 0.25], ["Ni", "4g", 0.1968, 0.4494, 0.0315], ["Ni", "4g", 0.3654, 0.4334, 0.8382], ["O", "2f", 0.5, 0.4889, 0.25], ["O", "4g", 0.0956, 0.4045, 0.1426], ["O", "4g", 0.1439, 0.1291, 0.9091], ["O", "4g", 0.2164, 0.1242, 0.8331], ["O", "4g", 0.314, 0.3829, 0.4567]]}}, "values": {"formation_energy_eV_per_atom": -0.931, "energy_above_hull_meV_per_atom": 225, "band_gap_eV": 0.31, "gap_is_direct": false, "least_direct_gap_eV": 0.48, "density_g_per_cm3": 3.78, "volume_Å3_per_atom": 12.66, "magnetic_order": "ferromagnetic", "kind_of_order_is_decided_in_this_method": true, "net_moment_μB_per_formula_unit": 8.0, "dimensions_of_bonding": 3, "is_polar": false, "nearest_neighbours_Å": {"O–O": 1.32, "Ni–O": 1.83, "Mg–O": 2.09}, "neighbours": {"Mg": "6 O (2 at 2.09, 2 at 2.10 and 2 at 2.25 Å) [2 more O at 2.67 Å]", "Ni1": "5 O at 1.83 to 2.02 Å [NiO₅ square pyramid]", "Ni2": "5 O at 1.94 to 2.02 Å", "O1": "4 Ni (2 at 1.90 and 2 at 2.02 Å)", "O2 and O5": "3 Ni at 1.83 to 2.01 Å and 1 Mg at 2.09 to 2.10 Å", "O3": "1 O at 1.32 Å and 1 Ni at 2.02 Å (O–O–Ni 116°)", "O4": "1 O at 1.32 Å, 1 Ni at 1.99 Å (O–O–Ni 119°) and 1 Mg at 2.25 Å"}, "shortest_distances_of_other_pairs_Å": {"Ni–Ni": 2.73, "Mg–Ni": 2.97}, "lowest_mixture_of_other_formulas": [{"formula": "Ni7O8", "space_group": "Fm-3m", "share_of_atoms": 0.497, "formation_energy_eV_per_atom": -1.166, "structure_is_from": "our own calculations"}, {"formula": "Mg4Ni3O8", "space_group": "I4/mmm", "share_of_atoms": 0.268, "formation_energy_eV_per_atom": -2.152, "structure_is_from": "our own calculations"}, {"formula": "O2", "share_of_atoms": 0.235}], "energy_above_that_mixture_meV_per_atom": 225}, "notes_on_the_results": {"notes": ["The crystal's relaxation moved far from the starting structure.", "Through its 6 O, Mg shares edges with 4 Ni, and corners with 6 Ni. Through its 5 O, Ni1 shares edges with 1 Mg and 3 Ni, and corners with 1 Mg and 3 Ni (Ni–O–Ni 116 to 160°). Through its 5 O, Ni2 shares edges with 1 Mg and 3 Ni, and corners with 2 Mg and 3 Ni (Ni–O–Ni 116 to 163°).", "The gap depends on the magnetic order: on the k-points of the final runs in r²SCAN+U, an order with opposed spins at +15.0 meV per Ni has a gap about 0.8 eV wider than the given order's.", "Occupations of the d shells' natural orbitals, out of 1 for each spin, with U = 2.4 eV on Ni: Ni1, majority 1.00 × 2, 0.99 × 2, 0.68 and minority 1.00, 0.99, 0.98, 0.34, 0.22; Ni2, majority 1.00 × 3, 0.98, 0.97 and minority 1.00, 0.98, 0.96, 0.20, 0.15.", "The electrons with a U may settle in several states, and this is the lowest that a search found in this cell.", "The band gap is indirect, from Γ to the zone-boundary point k = (0.5, 0, 0). Both edges of the gap belong to the majority spin. The least direct gap within one spin lies at Γ. Here k is in the reciprocal axes of the conventional cell."]}, "run_times": {"relaxation_and_ground_state": ["The learned potential PET-OMat, first guess at the structure, which DFT may not use (28 atoms): 12 s on 4 vCPUs (Intel Xeon).", "r²SCAN+U single point, 33 runs: from 14 s (28 atoms, 18 k-points, spin-polarised, light settings) to 8.2 min (28 atoms, 54 k-points, spin-polarised, light settings) on 4 vCPUs, summing to 63 min.", "r²SCAN+U single point, 51 runs (spin-polarised): from 9 s (28 atoms, 18 k-points, light settings) to 99 s (28 atoms, 54 k-points, light settings) on 16 vCPUs, summing to 31 min.", "r²SCAN+U single point, 6 runs (spin-polarised): from 4 s (28 atoms, 54 k-points, light settings) to 6 s (28 atoms, 112 k-points) on one H100 GPU, summing to 28 s.", "r²SCAN+U search for the lowest filling of the orbitals, 2 runs (28 atoms, 12 k-points, spin-polarised, light settings): 35 s to 11 min each on 4 vCPUs (Intel Xeon).", "r²SCAN+U relaxation, 6 runs (spin-polarised): from 83 s (28 atoms, 120 k-points, 8 steps) to 6.9 min (28 atoms, 120 k-points, 15 steps) on 16 vCPUs (AMD EPYC), summing to 21 min.", "r²SCAN+U relaxation, 2 runs (spin-polarised): 8 s (28 atoms, 54 k-points, 11 steps) and 9 s (56 atoms, 36 k-points, 13 steps) on one H100 GPU.", "r²SCAN+U relaxation, 3 runs (28 atoms, 54 k-points, spin-polarised): from 3.2 min (8 steps) to 6.1 min (12 steps) on 4 vCPUs (Intel Xeon), summing to 14 min.", "r²SCAN+U single point with band energies (28 atoms, 120 k-points, bands at 125 k-points, spin-polarised): 5 s on one H100 GPU.", "r²SCAN+U single point with band energies (28 atoms, 120 k-points, bands at 26 k-points, spin-polarised): 24 s on 16 vCPUs (AMD EPYC).", "Together these used 20 vCPU-hours and 49 s of an H100."]}}